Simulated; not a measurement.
{"formula": "DyOsB4", "space_group": "Pbam", "property": "orbital make-up of the electronic states", "method": {"name": "r²SCAN, with Löwdin's projections of the states", "program": "our DFT code", "known_error": "In our tests on 61 crystals, our DFT code and VASP agreed within 0.05 eV on a centre and 1 point on a share nine times in ten, but another choice of orbitals often changes a share by 10 to 60% of itself, and typically moves a centre by 0.1 eV, or by 0.3 for an early metal's d and 0.7 for a metal's p."}, "notes": ["Our DFT code projects the states on free atoms' orbitals, made orthogonal by Löwdin's method, and our own script averages over energy, so counts and shares are approximate.", "A shell's centre is the mean energy of the middle 80% of its filled states, over all its element's atoms, and its marks are the means around their 10% and 90% points. Its count includes its share of the bonds, so a formally empty shell has one too.", "Energies are from the Fermi level, and states are counted down to −12 eV, or −17 for Dy 5d and B 2p. A shell may have gaps between its marks, so its centre is a mean and needn't be a level. Weight in a distant band can pull a mark far out, and the centre too.", "Densities of states are of both spins, and are converged to about 5%, except beside narrow peaks and in dips. Those at the Fermi level are averaged over about 0.1 eV, so beside a steep edge they take in its tail.", "The rest of the states lies in shells that aren't named, such as most elements' outer s, or in no orbital, as between the atoms. Most metals' empty p shells aren't projected on, so their neighbours' counts and shares take in part of that weight.", "The d shell of Dy is wide enough to take in part of the neighbours' states, so its weight in the filled states and at the Fermi level can be too high.", "These states are calculated without spin–orbit coupling, which would split Os 5d.", "The remaining notes are on the crystal's structure and ground state.", "Dy is calculated as trivalent, with its 4f electrons held in the core, so their moment and levels are left out. Its PAW file is pslibrary's, regenerated with an added f projector that was set by agreement with VASP.", "The ground state's values with spin–orbit coupling are our DFT code's without it, plus the changes that VASP finds in r²SCAN, since our DFT code can't add it with our PAW files that hold 4f electrons in the core."], "values": {"filled_shells": {"Dy 5d": {"electrons_per_atom": 2.1, "centre_eV": -4.58, "lower_mark_eV": -10.2, "upper_mark_eV": -1.4}, "Os 5d": {"electrons_per_atom": 6.7, "centre_eV": -3.74, "lower_mark_eV": -7.6, "upper_mark_eV": -1.0}, "B 2p": {"electrons_per_atom": 2.5, "centre_eV": -5.19, "lower_mark_eV": -10.1, "upper_mark_eV": -2.1}}, "states_at_the_fermi_level_per_eV_per_atom": 0.13, "mean_states_per_eV_per_atom_in_ranges_from_the_fermi_level": {"−1.5 to 0 eV": 0.2, "−0.3 to 0 eV": 0.11, "0 to 0.3 eV": 0.19, "0 to 1.5 eV": 0.21}, "shares_at_the_fermi_level_percent": {"Os 5d": 44, "B 2p": 35, "Dy 5d": 17, "the rest": 4}, "states_at_the_fermi_level_per_eV_per_atom_of_its_element": {"Dy 5d": 0.14, "Os 5d": 0.35, "B 2p": 0.071}}, "structure": {"cell": {"a": 5.951, "b": 11.514, "c": 3.563}, "sites": [["Dy", "4g", 0.128, 0.1501, 0], ["Os", "4g", 0.1408, 0.4066, 0], ["B", "4h", 0.0251, 0.6911, 0.5], ["B", "4h", 0.1123, 0.5466, 0.5], ["B", "4h", 0.1368, 0.97, 0.5], ["B", "4h", 0.2114, 0.8144, 0.5]], "relaxed_in": "r²SCAN", "starting_structure": "a calculated one from the Materials Project"}, "ground_state": {"method": "r²SCAN", "program": "our DFT code", "energy_above_hull_meV_per_atom": 0, "magnetic_order_without_4f_moments": "none"}, "notes_on_the_results": {"notes": ["Within 1.5 eV of the Fermi level the density of states, per eV and atom and averaged over about 0.1 eV, is highest (0.36) at −0.85 eV. It stays above half of that from −1.18 to −0.48 eV. Within 1.5 eV of the Fermi level it is lowest (0.10) at −0.20 eV."]}, "run_times": {"this_property": ["Our DFT code, r²SCAN single point with density of states (24 atoms, 180 k-points, 1,188-point k-mesh for the density of states): 49 s on 16 vCPUs (AMD EPYC)."]}}